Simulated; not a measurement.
{"formula": "Sm3Au3Sb4", "space_group": "I-43d", "property": "Mössbauer parameters", "of": {"nucleus": "121Sb"}, "method": {"name": "r²SCAN+rVV10", "program": "our DFT code", "known_error": "In our tests its isomer shifts missed 16 measured ones by 0.5 mm/s on average, and its quadrupole couplings missed 83 measured ones of various elements, three of them Sb's, by 10% in the median."}, "notes": ["The parameters are for atoms at rest. Velocities are for the γ ray of 37.13 keV. The coupling is eQVzz, for the ground level's tabulated quadrupole moment Q of −543 mb (Stone, IAEA, INDC(NDS)-0833, 2021).", "The isomer shift is against InSb, from the density at the nucleus by a straight line that is fitted to the measured shifts of 16 sites. In our tests that line put InSb itself at +0.47 mm/s, and not at zero. How well it ranks similar crystals hasn't been tested. Any hyperfine field from the 4f moments of Sm is left out.", "Spin–orbit coupling is left out, which can move the gradients at and beside Au and Sb. In our tests it moved some heavy elements' by next to nothing, and Bi's in Bi₂Se₃ by over half.", "The remaining notes are on the crystal's structure and ground state.", "Sm is calculated as trivalent, with its 4f electrons held in the core, so their moment and levels are left out. Its PAW file is pslibrary's, regenerated with an added f projector that was set by agreement with VASP.", "Sm's empty 4f level may really lie below the conduction band, and narrow the gap.", "Without spin–orbit coupling, a narrow gap in r²SCAN+rVV10 of a compound of Sb, Te, Hg or Tl can be too wide as well as too narrow.", "The ground state's values with spin–orbit coupling are our DFT code's without it, plus the changes that VASP finds in r²SCAN, since our DFT code can't add it with our PAW files that hold 4f electrons in the core."], "values": {"sites": {"Sb": {"isomer_shift_mm_per_s": 0.52, "quadrupole_coupling_mm_per_s": 9.88, "Vzz_1e21_V_per_m2": -22.5, "asymmetry": 0, "Vzz_axis": "along ⟨111⟩"}}}, "structure": {"cell": {"a": 9.947}, "sites": [["Sm", "12a", 0.375, 0, 0.25], ["Au", "12b", 0.875, 0, 0.25], ["Sb", "16c", 0.0866, 0.0866, 0.0866]], "relaxed_in": "r²SCAN+rVV10", "starting_structure": "a calculated one from the Materials Project"}, "ground_state": {"method": "r²SCAN+rVV10", "program": "our DFT code", "energy_above_hull_meV_per_atom": 0, "magnetic_order_without_4f_moments": "none"}, "notes_on_the_results": {"notes": ["By Löwdin's projections, Sb's valence shell holds 1.65 s and 3.78 p electrons, of which the p orbital along the axis of Vzz holds 1.38 electrons, and the two across it 1.20 each on average. These counts move charge from anions to cations, so they compare only between sites with like neighbours, and to about 0.03 electron. In our tests an imbalance of under 0.2 electron followed the gradient poorly. In a few test crystals an s electron was worth about −19 mm/s of shift, and a p electron +1."]}, "run_times": {"this_property": ["Our DFT code, r²SCAN+rVV10 single point with electric field gradients (20 atoms, 5×5×5 k-mesh): 44 s on 4 vCPUs (AMD EPYC).", "Our DFT code, r²SCAN+rVV10 single point (20 atoms, 5×5×5 k-mesh): 51 s on 4 vCPUs (AMD EPYC).", "Together these used 6.3 vCPU-minutes."]}}